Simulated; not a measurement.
{"material": "amorphous Ti₀.₆Mg₀.₄O₁.₆ on GaN", "family": "amorphous insulators on GaN and silicon carbide", "design": {"channel": "GaN", "host": "Ti", "guest": "Mg", "share": 0.4, "nitrogen": 0}, "what": "one cell of amorphous Ti₀.₆Mg₀.₄O₁.₆", "formula": "Mg17Ti26O69", "method": "Quenched from the melt with the learned potential PET-MAD, which also gave the vibrations, and relaxed with its cell in r²SCAN (our DFT code). The gap with vibrations is from one snapshot, so its difference from the gap at rest is noisy. A gap is at Γ. It passes over one filled level for every 20 anions, and up to as many empty ones that are spread over fewer than ten atoms. The optical permittivity is from r²SCAN in VASP.", "check_against_measurements": {"summary": "Barriers for holes were compared with 18 photoemission values from three groups, mostly of simple oxides on GaN. A change of insulator within one group's values was 0.63 eV off, against 1.03 eV for predicting no change, but among the metal oxides alone it was hardly better than predicting no change. Barriers for electrons failed the same check (1.6 eV off, no better than no change), and oxynitrides, the interface's own dipole and the other properties are unchecked.", "properties": {"barrier for holes": {"bar": "missed, with an error in a change of 0.63 eV, where 0.5 was allowed and predicting no change gives 1.03", "least_change_taken_as_resolved": "0.65 eV"}}, "failed": {"barrier for electrons": "an error in a change of 1.63 eV, against a bar of 0.50 and 1.60 for predicting no change"}}, "caveats": ["The hybrid's gaps of these glasses can miss those of real films by about 2 eV either way. Silica's is 9.9 eV against a measured 8.9 (Afanas'ev and Stesmans, 2000), and MgO's barriers on GaN are 2.3 eV for holes and 0.1 for electrons, against a measured 1.2 and 2.8 (Supardan and colleagues, 2019)."], "caution": "Some of these results are doubtful; see the notes after them.", "quench_ps": 14.1, "partly_crystallised": false, "density_g_cm3": 3.181, "optical_permittivity_zz": 3.872, "gap_ev": {"r2scan": 3.539, "hse06": 4.753, "dielectric_dependent_pbe0": 5.606, "dielectric_dependent_pbe0_with_vibrations": 5.383}, "cations": {"Mg": {"anions_around": 4.824, "median_bond_angstrom": 2.024}, "Ti": {"anions_around": 5.038, "median_bond_angstrom": 1.899}}, "largest_force_left_ev_angstrom": 0.046, "structure_from_learned_potential": {"lattice_angstrom": [[11.369, 0.0, 0.0], [0.0, 11.369, 0.0], [0.0, 0.0, 11.369]], "sites_fractional": [["O", 0.4226, 0.3854, 0.078], ["O", 0.4092, 0.675, 0.5131], ["Ti", 0.5313, 0.9678, 0.5038], ["Ti", 0.2614, 0.659, 0.0904], ["Mg", 0.6228, 0.1499, 0.2868], ["O", 0.4458, 0.1254, 0.2757], ["O", 0.4338, 0.1219, 0.554], ["Ti", 0.3372, 0.1325, 0.4139], ["Mg", 0.9805, 0.0128, 0.4379], ["O", 0.6707, 0.616, 0.539], ["Mg", 0.6698, 0.4101, 0.7567], ["O", 0.6259, 0.2436, 0.7261], ["Ti", 0.8193, 0.5813, 0.5762], ["Mg", 0.1802, 0.4505, 0.2685], ["Mg", 0.0416, 0.7201, 0.4111], ["Mg", 0.3971, 0.2803, 0.2231], ["Ti", 0.8156, 0.828, 0.928], ["O", 0.9068, 0.553, 0.1247], ["Mg", 0.0172, 0.5684, 0.9945], ["O", 0.4251, 0.9774, 0.0729], ["O", 0.2492, 0.5053, 0.4277], ["O", 0.5986, 0.3527, 0.4909], ["Ti", 0.9398, 0.5232, 0.2921], ["Ti", 0.146, 0.9097, 0.2398], ["O", 0.3519, 0.2917, 0.3906], ["O", 0.2035, 0.7342, 0.4679], ["O", 0.0199, 0.1939, 0.0075], ["Mg", 0.3561, 0.7843, 0.8855], ["O", 0.0436, 0.004, 0.6073], ["O", 0.5341, 0.5242, 0.3595], ["O", 0.634, 0.075, 0.4501], ["O", 0.0096, 0.3804, 0.3119], ["O", 0.3397, 0.668, 0.7532], ["O", 0.6349, 0.9851, 0.2132], ["Ti", 0.2825, 0.3603, 0.0163], ["Ti", 0.7551, 0.6147, 0.1353], ["Ti", 0.9285, 0.2382, 0.3531], ["O", 0.9138, 0.9445, 0.9776], ["O", 0.6814, 0.9084, 0.987], ["O", 0.7437, 0.7427, 0.2298], ["O", 0.7675, 0.5079, 0.2896], ["Mg", 0.5995, 0.3587, 0.0674], ["O", 0.1423, 0.5896, 0.6421], ["O", 0.6182, 0.8303, 0.4418], ["O", 0.4063, 0.6542, 0.03], ["O", 0.3022, 0.4313, 0.8677], ["Ti", 0.6657, 0.1948, 0.8755], ["Ti", 0.3131, 0.6779, 0.357], ["O", 0.1297, 0.7891, 0.7217], ["O", 0.4042, 0.9474, 0.4157], ["Ti", 0.151, 0.9609, 0.7128], ["O", 0.0652, 0.883, 0.3688], ["O", 0.686, 0.3492, 0.9199], ["O", 0.0009, 0.2097, 0.7575], ["O", 0.2362, 0.0402, 0.275], ["Mg", 0.3998, 0.9575, 0.2456], ["Mg", 0.117, 0.1632, 0.1508], ["O", 0.2182, 0.112, 0.699], ["Mg", 0.5931, 0.2016, 0.5668], ["O", 0.0371, 0.8279, 0.1375], ["O", 0.5732, 0.3246, 0.2395], ["Ti", 0.0256, 0.6601, 0.7594], ["O", 0.322, 0.9574, 0.8504], ["O", 0.2969, 0.1981, 0.974], ["O", 0.0948, 0.3504, 0.6022], ["O", 0.2061, 0.7672, 0.9781], ["O", 0.0114, 0.5158, 0.8296], ["O", 0.8182, 0.4476, 0.664], ["O", 0.5269, 0.7846, 0.8635], ["O", 0.5438, 0.5213, 0.8084], ["Ti", 0.5862, 0.0197, 0.0546], ["Ti", 0.3006, 0.0396, 0.9835], ["Ti", 0.5495, 0.6741, 0.44], ["Ti", 0.9674, 0.1165, 0.8885], ["O", 0.2195, 0.3105, 0.1667], ["O", 0.8042, 0.1277, 0.8693], ["Mg", 0.4792, 0.5725, 0.1916], ["Ti", 0.2609, 0.7429, 0.6224], ["O", 0.9793, 0.7347, 0.909], ["Mg", 0.4343, 0.4194, 0.4674], ["O", 0.8378, 0.9354, 0.3779], ["Mg", 0.9692, 0.3766, 0.7306], ["O", 0.1683, 0.9953, 0.069], ["O", 0.2605, 0.7889, 0.2304], ["O", 0.2958, 0.8946, 0.6324], ["Mg", 0.384, 0.0407, 0.7023], ["Ti", 0.6064, 0.9079, 0.813], ["O", 0.0823, 0.9892, 0.8567], ["Ti", 0.3909, 0.5143, 0.7692], ["O", 0.9941, 0.124, 0.2716], ["O", 0.8987, 0.6839, 0.6718], ["O", 0.9186, 0.5972, 0.4469], ["O", 0.5549, 0.0552, 0.8792], ["O", 0.1782, 0.5238, 0.0506], ["O", 0.0739, 0.6052, 0.2817], ["O", 0.9498, 0.1815, 0.4983], ["Ti", 0.6607, 0.3949, 0.3493], ["O", 0.359, 0.4395, 0.6268], ["O", 0.6168, 0.5378, 0.0957], ["O", 0.5379, 0.9453, 0.6682], ["Ti", 0.0955, 0.1757, 0.6042], ["Ti", 0.7161, 0.8801, 0.3142], ["Mg", 0.5768, 0.6349, 0.9429], ["O", 0.7503, 0.6827, 0.9852], ["O", 0.7691, 0.2607, 0.3313], ["O", 0.7583, 0.8547, 0.7842], ["Ti", 0.203, 0.4622, 0.5725], ["O", 0.6206, 0.1739, 0.0574], ["O", 0.4647, 0.7233, 0.3002], ["O", 0.3113, 0.5675, 0.2317], ["O", 0.1851, 0.1525, 0.4747], ["Ti", 0.0657, 0.8684, 0.991]]}, "structure_after_r2scan": {"lattice_angstrom": [[11.663, 0.022, -0.166], [0.022, 10.944, -0.093], [-0.166, -0.093, 11.299]], "sites_fractional": [["O", 0.4239, 0.4051, 0.0825], ["O", 0.4543, 0.6548, 0.4871], ["Ti", 0.529, 0.9537, 0.4938], ["Ti", 0.265, 0.6799, 0.1037], ["Mg", 0.6045, 0.1422, 0.2925], ["O", 0.4263, 0.1342, 0.2929], ["O", 0.4177, 0.1195, 0.5453], ["Ti", 0.3186, 0.1713, 0.422], ["Mg", 0.9629, 0.9632, 0.489], ["O", 0.7054, 0.6058, 0.5032], ["Mg", 0.664, 0.4115, 0.7451], ["O", 0.6136, 0.2404, 0.7215], ["Ti", 0.8405, 0.5598, 0.5628], ["Mg", 0.2123, 0.4537, 0.2801], ["Mg", 0.0816, 0.6571, 0.4041], ["Mg", 0.4031, 0.2912, 0.218], ["Ti", 0.8143, 0.8261, 0.9245], ["O", 0.8956, 0.5265, 0.1106], ["Mg", 0.0223, 0.5645, 0.0108], ["O", 0.4189, 0.9901, 0.0647], ["O", 0.1615, 0.4897, 0.4384], ["O", 0.592, 0.358, 0.4869], ["Ti", 0.9404, 0.4747, 0.2749], ["Ti", 0.111, 0.9387, 0.2712], ["O", 0.343, 0.3408, 0.3713], ["O", 0.237, 0.7158, 0.4711], ["O", 0.9974, 0.2113, 0.0176], ["Mg", 0.3635, 0.7934, 0.899], ["O", 0.0426, 0.9996, 0.6391], ["O", 0.5506, 0.5156, 0.329], ["O", 0.618, 0.0761, 0.4531], ["O", 0.9844, 0.3121, 0.2779], ["O", 0.347, 0.6809, 0.7512], ["O", 0.6359, 0.9891, 0.2036], ["Ti", 0.285, 0.3814, 0.0124], ["Ti", 0.7598, 0.6072, 0.1346], ["Ti", 0.9098, 0.1713, 0.3436], ["O", 0.9198, 0.9505, 0.9641], ["O", 0.689, 0.9122, 0.9793], ["O", 0.7623, 0.7477, 0.2313], ["O", 0.7713, 0.4907, 0.2742], ["Mg", 0.5977, 0.3617, 0.0626], ["O", 0.1466, 0.5841, 0.6555], ["O", 0.6404, 0.8385, 0.4332], ["O", 0.4014, 0.6703, 0.0375], ["O", 0.3083, 0.439, 0.8584], ["Ti", 0.6623, 0.1956, 0.8704], ["Ti", 0.3514, 0.7433, 0.3562], ["O", 0.1279, 0.7906, 0.7477], ["O", 0.409, 0.9016, 0.3997], ["Ti", 0.1653, 0.9651, 0.7372], ["O", 0.0524, 0.8507, 0.3885], ["O", 0.6826, 0.3555, 0.9145], ["O", 0.9965, 0.1993, 0.7676], ["O", 0.2228, 0.0528, 0.3555], ["Mg", 0.3491, 0.9858, 0.2333], ["Mg", 0.0974, 0.1975, 0.1591], ["O", 0.2157, 0.1231, 0.7069], ["Mg", 0.5714, 0.2058, 0.5627], ["O", 0.0464, 0.842, 0.145], ["O", 0.5786, 0.3088, 0.2316], ["Ti", 0.035, 0.6449, 0.7591], ["O", 0.3217, 0.9625, 0.8462], ["O", 0.2956, 0.2135, 0.9627], ["O", 0.0591, 0.357, 0.633], ["O", 0.2157, 0.7977, 0.991], ["O", 0.0094, 0.5092, 0.8445], ["O", 0.8119, 0.4379, 0.6671], ["O", 0.5292, 0.7833, 0.8662], ["O", 0.5421, 0.5241, 0.7947], ["Ti", 0.5733, 0.0169, 0.041], ["Ti", 0.276, 0.054, 0.9818], ["Ti", 0.5814, 0.6684, 0.4065], ["Ti", 0.9592, 0.1143, 0.9034], ["O", 0.222, 0.3237, 0.1564], ["O", 0.8015, 0.1323, 0.864], ["Mg", 0.4762, 0.5752, 0.1766], ["Ti", 0.2429, 0.7346, 0.6364], ["O", 0.9845, 0.7302, 0.9235], ["Mg", 0.4451, 0.4565, 0.4621], ["O", 0.8355, 0.9854, 0.3682], ["Mg", 0.9467, 0.3703, 0.756], ["O", 0.201, 0.0412, 0.1222], ["O", 0.2596, 0.8221, 0.2363], ["O", 0.2765, 0.8981, 0.6327], ["Mg", 0.3842, 0.0377, 0.6993], ["Ti", 0.6087, 0.8987, 0.802], ["O", 0.1144, 0.0095, 0.8999], ["Ti", 0.3912, 0.5174, 0.7553], ["O", 0.0091, 0.0721, 0.2524], ["O", 0.9169, 0.6733, 0.657], ["O", 0.9348, 0.5469, 0.4337], ["O", 0.5544, 0.0476, 0.864], ["O", 0.1921, 0.541, 0.0424], ["O", 0.0668, 0.563, 0.2478], ["O", 0.9727, 0.1535, 0.4879], ["Ti", 0.6638, 0.3863, 0.346], ["O", 0.3545, 0.4473, 0.6107], ["O", 0.6181, 0.5436, 0.0877], ["O", 0.5307, 0.9327, 0.6559], ["Ti", 0.0842, 0.182, 0.6252], ["Ti", 0.724, 0.893, 0.3038], ["Mg", 0.5903, 0.6305, 0.9338], ["O", 0.7569, 0.6792, 0.981], ["O", 0.7642, 0.2387, 0.3419], ["O", 0.7565, 0.8398, 0.7767], ["Ti", 0.1903, 0.4179, 0.5684], ["O", 0.6055, 0.1759, 0.0406], ["O", 0.4996, 0.7317, 0.2759], ["O", 0.3173, 0.5966, 0.2519], ["O", 0.2021, 0.2475, 0.5195], ["Ti", 0.0647, 0.8628, 0.9924]]}, "notes_on_the_results": {"known_limit": "Against 12 measured cases on GaN and SiC, ten of this method's conduction edges were within about 0.8 eV, as often high as low. MgO's was about 3 eV too low, and that of an oxide of Al and Ti 1.5 eV too high. So a change in the barrier for electrons between insulators was no better than predicting none. "}, "run_times": ["r²SCAN and HSE06 on the channel's crystal in our DFT code (4 atoms): 11 s on 16 vCPUs (Intel Xeon).", "melt, quench and vibrations of the glass with PET-MAD, 6 runs (112 atoms): 1,407 to 3,600 s each on 4 vCPUs (AMD EPYC, Intel Xeon).", "r²SCAN relaxation of the glass in our DFT code, 6 runs (112 atoms): 219 to 742 s each on 16 vCPUs (AMD EPYC, Intel Xeon).", "levels of the glass in our DFT code, once with HSE06 and twice with dielectric-dependent PBE0, 6 runs (112 atoms): 302 to 437 s each on 16 vCPUs (AMD EPYC).", "melt and quench of the insulator on the channel with PET-MAD, 10 runs (294 atoms): 836 to 1,898 s each on 16 vCPUs (AMD EPYC, Intel Xeon).", "r²SCAN relaxation of the stack in our DFT code, 10 runs (384 atoms): 339 to 1,080 s each on 16 vCPUs (AMD EPYC, Intel Xeon)."]}